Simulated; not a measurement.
{"material": "Co(0001) on BeO(11−20) (wurtzite structure)", "family": "metal films on oxides and halides", "design": {"metal": "Co(0001)", "substrate": "BeO(11-20)"}, "interface": "Co(0001) on BeO(11−20) (wurtzite structure)", "metal_structure": "hcp", "model": "A clean film on a clean face, at 0 K. It is strained to a common cell with at least six of its atoms to a layer, and never to a smaller one or a multiple of that, even where the two lattices match, so it usually meets the face at many different sites. The work of adhesion is the work to part them, or twice the metal's surface energy if that is less. The contact angle follows from it by the Young–Dupré equation.", "method": "r²SCAN+rVV10 with PAW at 450 eV, in the DFT code. The learned potential PET-MAD searched for the face's reconstruction and the film's placing, and DFT relaxed the lowest that it found, with the ceramic's lower half held and the film's outer layers rigid. There is no dipole correction. Each material's crystal and surface energy, and an insulator's band edges, were calculated once beforehand, and aren't among this design's timed runs.", "check_against_measurements": {"summary": "The work of adhesion was compared with published wetting, mostly read at second hand (Harding 1970, Ogino 1973, Li 1992, Gladkikh 2015, and others). Nearly all is of liquid drops, whose works were divided by 0.78, the median ratio of the liquids' measured tensions to the calculated surface energies. On 46 pairs, changes were 0.73 J/m² off, against 0.84 for predicting none, but changes of substrate alone were no better than predicting none, and Fe, Co and Ni on silica came out about 1 J/m² too low. So the least change is supported only for a change of metal. A single contact angle, fitted to all pairs, does better, at 0.60. Pairs that reacted in the laboratory were left out, though some are allowed here, such as Ti on MgO. The angle was not scored, and the height and the barrier are unchecked. Three pairs that were found later, on Y₂O₃ and BaTiO₃, were missed by 0.4 to 0.6 J/m², and leave those figures nearly as they are. Only 16 of the listed crystals were compared, so the rest are unchecked, as are films of Sb, Bi and compounds.", "properties": {"work of adhesion": {"bar": "missed, with an error in a change of 0.73 J/m² where at most 0.45 was allowed, and 73% of signs right where 80% were needed", "least_change_taken_as_resolved": "0.8 J/m²"}}, "failed": {"a work of adhesion's change between two substrates": "an error in a change of 0.68 J/m², against a bar of 0.45 and 0.60 for predicting no change"}}, "warnings": ["The pair was screened for reactions by a potential with no spin, which can miss this metal's."], "work_of_adhesion_J_per_m2": 0.82, "work_to_part_J_per_m2": 0.82, "work_to_part_before_sides_relax_J_per_m2": 1.24, "work_to_part_by_PET_MAD_J_per_m2": 0.95, "given_back_as_sides_relax_J_per_m2": {"film": 0.19, "ceramic": 0.23}, "contact_angle_degrees": 133, "metal_surface_energy_J_per_m2": 2.55, "ceramic_surface_energy_mean_of_both_faces_J_per_m2": 1.84, "first_layer_above_highest_ceramic_atom_angstrom": 2.16, "first_layer_to_nearest_ceramic_atom": {"Co–Be": {"least_angstrom": 2.44, "mean_angstrom": 2.61, "film_atoms": 15, "film_atoms_near_the_least": 13, "near_means_within_angstrom": 0.35}, "Co–O": {"least_angstrom": 2.06, "mean_angstrom": 2.53, "film_atoms": 15, "film_atoms_near_the_least": 7, "near_means_within_angstrom": 0.35}}, "in_the_top_angstrom_of_a_cell_of_the_bare_face": "2 O and 2 Be", "area_angstrom2": 81.2, "film_principal_strains": [0.0533, -0.023], "angle_as_laid_between_film_shortest_in_plane_bond_and_face_shortest_repeat_degrees": 14.9, "k_mesh": [3, 3, 1], "electron_barrier_with_HSE06_edges_eV": 5.1, "ceramic_HSE06_gap_on_its_mesh_eV": 9.63, "barrier_range_over_the_middle_atoms_eV": 0.3, "barrier_definition": "The bulk's HSE06 conduction edge, lined up on the electrostatic potential at the slab's middle atoms, less the slab's r²SCAN+rVV10 Fermi level. The range is the span of those atoms' line-ups. That span is between single sites of a thin, relaxed slab, and isn't the mean's error. In 173 test designs the innermost atoms alone moved the mean by at most about 0.25 eV.", "bulk_HSE06_and_r2SCAN_edges_seconds_on_16_CPUs": 11, "structure_relaxed_by_PET_MAD": {"cell_angstrom": [[0.0, 8.725, 0.0], [-9.307, 0.0, 0.0], [0.0, 0.0, 26.837]], "elements": ["Be", "Be", "Be", "Be", "O", "O", "O", "O", "Be", "Be", "Be", "Be", "O", "O", "O", "O", "Be", "Be", "Be", "Be", "Be", "Be", "Be", "Be", "O", "O", "O", "O", "O", "O", "O", "O", "Be", "Be", "Be", "Be", "O", "O", "O", "O", "Be", "Be", "Be", "Be", "O", "O", "O", "O", "Be", "Be", "Be", "Be", "Be", "Be", "Be", "Be", "O", "O", "O", "O", "O", "O", "O", "O", "Be", "Be", "Be", "Be", "Be", "Be", "Be", "Be", "O", "O", "O", "O", "O", "O", "O", "O", "Be", "Be", "Be", "Be", "O", "O", "O", "O", "Be", "Be", "Be", "Be", "O", "O", "O", "O", "Be", "Be", "Be", "Be", "Be", "Be", "Be", "Be", "O", "O", "O", "O", "O", "O", "O", "O", "Co", "Co", "Co", "Co", "Co", "Co", "Co", "Co", "Co", "Co", "Co", "Co", "Co", "Co", "Co", "Co", "Co", "Co", "Co", "Co", "Co", "Co", "Co", "Co", "Co", "Co", "Co", "Co", "Co", "Co", "Co", "Co", "Co", "Co", "Co", "Co", "Co", "Co", "Co", "Co", "Co", "Co", "Co", "Co", "Co", "Co", "Co", "Co", "Co", "Co", "Co", "Co", "Co", "Co", "Co", "Co", "Co", "Co", "Co", "Co"], "positions_angstrom": [[-1.718, 2.07, 5.68], [-6.371, 2.07, 5.68], [-1.718, 6.433, 5.68], [-6.371, 6.433, 5.68], [-1.571, 0.567, 5.5], [-6.225, 0.567, 5.5], [-1.571, 4.93, 5.5], [-6.225, 4.93, 5.5], [-2.934, 4.251, 5.682], [-7.588, 4.251, 5.682], [-2.934, 8.614, 5.682], [-7.588, 8.614, 5.682], [-3.082, 2.748, 5.502], [-7.736, 2.748, 5.502], [-3.082, 7.111, 5.502], [-7.736, 7.111, 5.502], [-0.76, 4.362, 6.768], [-5.413, 4.362, 6.768], [-0.76, -0.0, 6.768], [-5.413, -0.0, 6.768], [-3.893, 2.181, 6.768], [-8.547, 2.181, 6.768], [-3.893, 6.543, 6.768], [-8.547, 6.543, 6.768], [-0.779, 2.714, 6.8], [-5.433, 2.714, 6.8], [-0.779, 7.076, 6.8], [-5.433, 7.076, 6.8], [-3.874, 0.533, 6.801], [-8.527, 0.533, 6.801], [-3.874, 4.895, 6.801], [-8.527, 4.895, 6.801], [-1.554, 2.173, 8.177], [-6.208, 2.173, 8.177], [-1.554, 6.536, 8.177], [-6.208, 6.536, 8.177], [-1.545, 0.528, 8.163], [-6.198, 0.528, 8.163], [-1.545, 4.89, 8.163], [-6.198, 4.89, 8.163], [-3.098, 4.354, 8.178], [-7.752, 4.354, 8.178], [-3.098, 8.717, 8.178], [-7.752, 8.717, 8.178], [-3.108, 2.708, 8.164], [-7.762, 2.708, 8.164], [-3.108, 7.071, 8.164], [-7.762, 7.071, 8.164], [-0.776, 4.357, 9.509], [-5.429, 4.357, 9.509], [-0.776, 8.72, 9.509], [-5.429, 8.72, 9.509], [-3.878, 2.176, 9.509], [-8.531, 2.176, 9.509], [-3.878, 6.538, 9.509], [-8.531, 6.538, 9.509], [-0.776, 2.71, 9.509], [-5.429, 2.71, 9.509], [-0.776, 7.072, 9.509], [-5.429, 7.072, 9.509], [-3.878, 0.528, 9.509], [-8.531, 0.528, 9.509], [-3.878, 4.891, 9.509], [-8.531, 4.891, 9.509], [-3.095, 4.347, 10.833], [-7.748, 4.367, 10.834], [-3.108, 8.705, 10.834], [-7.759, 8.724, 10.837], [-1.562, 2.163, 10.83], [-6.216, 2.177, 10.822], [-1.542, 6.531, 10.837], [-6.197, 6.547, 10.844], [-3.107, 2.703, 10.863], [-7.768, 2.72, 10.862], [-3.096, 7.064, 10.87], [-7.747, 7.086, 10.872], [-1.558, 0.52, 10.868], [-6.212, 0.533, 10.869], [-1.543, 4.889, 10.866], [-6.198, 4.906, 10.87], [-3.91, 2.153, 12.19], [-8.578, 2.187, 12.196], [-3.868, 6.507, 12.215], [-8.505, 6.567, 12.225], [-3.91, 0.515, 12.21], [-8.568, 0.554, 12.217], [-3.864, 4.879, 12.222], [-8.524, 4.937, 12.208], [-0.745, 4.341, 12.194], [-5.402, 4.362, 12.198], [-0.782, 8.702, 12.217], [-5.439, 8.735, 12.228], [-0.801, 2.704, 12.214], [-5.426, 2.743, 12.171], [-0.734, 7.075, 12.225], [-5.397, 7.082, 12.236], [-3.024, 4.275, 13.459], [-7.703, 4.371, 13.451], [-3.093, 8.621, 13.446], [-7.704, 8.753, 13.456], [-1.646, 2.093, 13.452], [-6.307, 2.252, 13.387], [-1.546, 6.453, 13.456], [-6.212, 6.496, 13.489], [-3.135, 2.682, 13.51], [-7.789, 2.814, 13.456], [-3.02, 7.039, 13.491], [-7.638, 7.178, 13.521], [-1.644, 0.524, 13.487], [-6.274, 0.697, 13.485], [-1.536, 4.871, 13.486], [-6.187, 4.886, 13.543], [-9.613, 7.21, 15.582], [-11.227, 9.038, 15.44], [-13.864, 8.368, 15.58], [-16.493, 7.615, 15.487], [-10.745, 11.32, 15.724], [-13.103, 10.827, 15.336], [-15.636, 9.947, 15.417], [-8.873, 9.482, 15.6], [-10.208, 13.594, 15.363], [-12.729, 13.119, 15.722], [-15.094, 12.51, 15.402], [-8.222, 11.76, 15.371], [-12.116, 15.438, 15.437], [-14.495, 14.81, 15.635], [-17.11, 14.111, 15.684], [-8.443, 8.158, 17.459], [-10.299, 9.917, 17.475], [-12.781, 9.38, 17.35], [-15.312, 8.722, 17.407], [-9.548, 12.286, 17.375], [-12.228, 11.672, 17.462], [-14.637, 11.064, 17.271], [-17.077, 10.481, 17.377], [-9.165, 14.589, 17.423], [-11.505, 14.032, 17.413], [-14.112, 13.391, 17.491], [-16.483, 12.753, 17.405], [-10.99, 7.63, 17.393], [-13.408, 7.007, 17.436], [-15.909, 15.139, 17.463], [-9.514, 7.209, 19.334], [-11.376, 8.954, 19.334], [-13.858, 8.373, 19.334], [-16.34, 7.791, 19.334], [-10.755, 11.281, 19.334], [-13.237, 10.699, 19.334], [-15.719, 10.118, 19.334], [-8.894, 9.536, 19.334], [-10.135, 13.608, 19.334], [-12.617, 13.026, 19.334], [-15.099, 12.444, 19.334], [-8.274, 11.862, 19.334], [-11.996, 15.352, 19.334], [-14.478, 14.771, 19.334], [-16.96, 14.189, 19.334], [-8.48, 8.179, 21.337], [-10.342, 9.924, 21.337], [-12.824, 9.342, 21.337], [-15.305, 8.76, 21.337], [-9.721, 12.25, 21.337], [-12.203, 11.669, 21.337], [-14.685, 11.087, 21.337], [-17.167, 10.505, 21.337], [-9.101, 14.577, 21.337], [-11.583, 13.995, 21.337], [-14.064, 13.414, 21.337], [-16.546, 12.832, 21.337], [-10.962, 7.597, 21.337], [-13.444, 7.015, 21.337], [-15.926, 15.159, 21.337]]}, "structure_relaxed_by_DFT": {"cell_angstrom": [[0.0, 8.725, 0.0], [-9.307, 0.0, 0.0], [0.0, 0.0, 26.837]], "elements": ["Be", "Be", "Be", "Be", "O", "O", "O", "O", "Be", "Be", "Be", "Be", "O", "O", "O", "O", "Be", "Be", "Be", "Be", "Be", "Be", "Be", "Be", "O", "O", "O", "O", "O", "O", "O", "O", "Be", "Be", "Be", "Be", "O", "O", "O", "O", "Be", "Be", "Be", "Be", "O", "O", "O", "O", "Be", "Be", "Be", "Be", "Be", "Be", "Be", "Be", "O", "O", "O", "O", "O", "O", "O", "O", "Be", "Be", "Be", "Be", "Be", "Be", "Be", "Be", "O", "O", "O", "O", "O", "O", "O", "O", "Be", "Be", "Be", "Be", "O", "O", "O", "O", "Be", "Be", "Be", "Be", "O", "O", "O", "O", "Be", "Be", "Be", "Be", "Be", "Be", "Be", "Be", "O", "O", "O", "O", "O", "O", "O", "O", "Co", "Co", "Co", "Co", "Co", "Co", "Co", "Co", "Co", "Co", "Co", "Co", "Co", "Co", "Co", "Co", "Co", "Co", "Co", "Co", "Co", "Co", "Co", "Co", "Co", "Co", "Co", "Co", "Co", "Co", "Co", "Co", "Co", "Co", "Co", "Co", "Co", "Co", "Co", "Co", "Co", "Co", "Co", "Co", "Co", "Co", "Co", "Co", "Co", "Co", "Co", "Co", "Co", "Co", "Co", "Co", "Co", "Co", "Co", "Co"], "positions_angstrom": [[-1.718, 2.07, 5.68], [-6.371, 2.07, 5.68], [-1.718, 6.433, 5.68], [-6.371, 6.433, 5.68], [-1.571, 0.567, 5.5], [-6.225, 0.567, 5.5], [-1.571, 4.93, 5.5], [-6.225, 4.93, 5.5], [-2.934, 4.251, 5.682], [-7.588, 4.251, 5.682], [-2.934, 8.614, 5.682], [-7.588, 8.614, 5.682], [-3.082, 2.748, 5.502], [-7.736, 2.748, 5.502], [-3.082, 7.111, 5.502], [-7.736, 7.111, 5.502], [-0.76, 4.362, 6.768], [-5.413, 4.362, 6.768], [-0.76, 0.0, 6.768], [-5.413, 0.0, 6.768], [-3.893, 2.181, 6.768], [-8.547, 2.181, 6.768], [-3.893, 6.543, 6.768], [-8.547, 6.543, 6.768], [-0.779, 2.714, 6.8], [-5.433, 2.714, 6.8], [-0.779, 7.076, 6.8], [-5.433, 7.076, 6.8], [-3.874, 0.533, 6.801], [-8.527, 0.533, 6.801], [-3.874, 4.895, 6.801], [-8.527, 4.895, 6.801], [-1.554, 2.173, 8.177], [-6.208, 2.173, 8.177], [-1.554, 6.536, 8.177], [-6.208, 6.536, 8.177], [-1.545, 0.528, 8.163], [-6.198, 0.528, 8.163], [-1.545, 4.89, 8.163], [-6.198, 4.89, 8.163], [-3.098, 4.354, 8.178], [-7.752, 4.354, 8.178], [-3.098, 8.717, 8.178], [-7.752, 8.717, 8.178], [-3.108, 2.708, 8.164], [-7.762, 2.708, 8.164], [-3.108, 7.071, 8.164], [-7.762, 7.071, 8.164], [-0.776, 4.357, 9.509], [-5.429, 4.357, 9.509], [-0.776, 8.72, 9.509], [-5.429, 8.72, 9.509], [-3.878, 2.176, 9.509], [-8.531, 2.176, 9.509], [-3.878, 6.538, 9.509], [-8.531, 6.538, 9.509], [-0.776, 2.71, 9.509], [-5.429, 2.71, 9.509], [-0.776, 7.072, 9.509], [-5.429, 7.072, 9.509], [-3.878, 0.528, 9.509], [-8.531, 0.528, 9.509], [-3.878, 4.891, 9.509], [-8.531, 4.891, 9.509], [-3.091, 4.357, 10.841], [-7.738, 4.372, 10.849], [-3.1, 8.723, 10.852], [-7.753, 8.729, 10.854], [-1.554, 2.172, 10.846], [-6.203, 2.188, 10.851], [-1.542, 6.543, 10.851], [-6.197, 6.551, 10.854], [-3.103, 2.71, 10.859], [-7.755, 2.72, 10.849], [-3.096, 7.075, 10.852], [-7.748, 7.084, 10.857], [-1.548, 0.527, 10.857], [-6.201, 0.539, 10.857], [-1.537, 4.894, 10.846], [-6.189, 4.902, 10.86], [-3.883, 2.193, 12.241], [-8.542, 2.19, 12.209], [-3.868, 6.538, 12.218], [-8.508, 6.563, 12.238], [-3.887, 0.542, 12.224], [-8.546, 0.552, 12.227], [-3.862, 4.903, 12.204], [-8.507, 4.923, 12.208], [-0.73, 4.355, 12.193], [-5.4, 4.382, 12.232], [-0.772, 8.724, 12.237], [-5.421, 8.744, 12.228], [-0.772, 2.713, 12.206], [-5.412, 2.745, 12.212], [-0.74, 7.089, 12.218], [-5.399, 7.1, 12.214], [-2.98, 4.33, 13.409], [-7.656, 4.349, 13.447], [-3.046, 8.641, 13.448], [-7.671, 8.708, 13.455], [-1.634, 2.115, 13.435], [-6.277, 2.175, 13.43], [-1.583, 6.483, 13.437], [-6.245, 6.521, 13.446], [-3.076, 2.767, 13.526], [-7.722, 2.798, 13.444], [-3.039, 7.07, 13.477], [-7.67, 7.153, 13.498], [-1.616, 0.554, 13.496], [-6.252, 0.63, 13.474], [-1.529, 4.919, 13.441], [-6.186, 4.964, 13.525], [-9.563, 6.988, 15.777], [-11.287, 8.823, 15.657], [-13.912, 8.07, 15.756], [-16.48, 7.452, 15.657], [-10.67, 11.196, 15.906], [-13.166, 10.446, 15.623], [-15.649, 9.737, 15.578], [-8.919, 9.335, 15.778], [-10.207, 13.444, 15.421], [-12.694, 12.744, 15.809], [-15.133, 12.114, 15.794], [-8.286, 11.571, 15.419], [-12.13, 15.186, 15.592], [-14.614, 14.397, 15.616], [-17.09, 13.877, 15.858], [-8.392, 7.932, 17.655], [-10.259, 9.657, 17.68], [-12.739, 9.05, 17.586], [-15.262, 8.474, 17.612], [-9.547, 12.044, 17.645], [-12.145, 11.362, 17.704], [-14.571, 10.758, 17.603], [-17.032, 10.26, 17.547], [-9.081, 14.346, 17.667], [-11.479, 13.724, 17.54], [-14.014, 13.139, 17.66], [-16.475, 12.55, 17.653], [-10.946, 7.342, 17.602], [-13.377, 6.703, 17.614], [-15.843, 14.895, 17.622], [-9.543, 6.987, 19.652], [-11.404, 8.732, 19.652], [-13.886, 8.15, 19.652], [-16.368, 7.569, 19.652], [-10.784, 11.058, 19.652], [-13.266, 10.477, 19.652], [-15.748, 9.895, 19.652], [-8.923, 9.314, 19.652], [-10.164, 13.385, 19.652], [-12.645, 12.804, 19.652], [-15.127, 12.222, 19.652], [-8.302, 11.64, 19.652], [-12.025, 15.13, 19.652], [-14.507, 14.548, 19.652], [-16.989, 13.967, 19.652], [-8.509, 7.956, 21.655], [-10.37, 9.701, 21.655], [-12.852, 9.12, 21.655], [-15.334, 8.538, 21.655], [-9.75, 12.028, 21.655], [-12.232, 11.446, 21.655], [-14.714, 10.865, 21.655], [-17.195, 10.283, 21.655], [-9.129, 14.355, 21.655], [-11.611, 13.773, 21.655], [-14.093, 13.191, 21.655], [-16.575, 12.61, 21.655], [-10.991, 7.375, 21.655], [-13.473, 6.793, 21.655], [-15.954, 14.936, 21.655]]}, "run_times": ["search of a film's placings with PET-MAD (172 atoms): 364 s on 16 vCPUs (Intel Xeon).", "r²SCAN+rVV10 relaxation of a slab (172 atoms): 1,544 s on 60 vCPUs (Intel Xeon).", "r²SCAN+rVV10 relaxation of a slab, 4 runs (60 to 112 atoms): 33 to 1,180 s each on 16 vCPUs (AMD EPYC, Intel Xeon).", "r²SCAN+rVV10 levels of a slab (172 atoms): 160 s on 60 vCPUs (Intel Xeon)."]}